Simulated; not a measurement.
{"material": "amorphous SiO₂/largely crystalline HfO₂ with an oxide layer of 75% Ag and 25% Mo", "family": "dipole layers between amorphous silica and largely crystalline hafnia", "design": {"dopant": "Mo", "codopant": "Ag", "share": 75}, "added_cations_1e14_per_cm2": {"Ag": 5.44, "Mo": 1.81}, "method": "Learned potentials made this structure. NEP89 quenched the two films, and PET-MAD relaxed them, and then, with every mass set to 25 u, melted the middle of the stack at 5000 K, held it at 3200 K for 4.5 ps, cooled it to 1400 K in 9 ps and then to 100 K, and relaxed it. r²SCAN at 500 eV (PAW, Γ point, dipole correction) then relaxed it for up to 12 steps, towards 0.12 eV/Å. Atoms tagged 0 stayed where the potentials put them, and those tagged 2 moved as one body. The undoped stacks' and crystalline oxides' values were calculated beforehand in the DFT code, with the same PAW files. A threshold shift is the vacuum step of a blank, which is the same stack with a layer of HfO₂, less this stack's.", "check_against_measurements": "This method missed its check: for six elements, differences between mean shifts were 0.32 V off, where 0.25 was allowed and predicting no change gives 0.44. That supports a large change's direction, and not its size. The other quantities are unchecked. No measured shift was compared for Ag. No measured shift was compared for Mo.", "limits": "There is no silicon channel, gate metal or fixed charge, and the layer was put at the interface by hand. The potentials have no explicit long-range electrostatics. PET-MAD's energies favour large dipoles more than r²SCAN's do, so it probably exaggerates differences between layers. The slab's free faces can set its gap. The melt's height is fixed by an assumed volume for each oxide, which the added thickness mostly repeats.", "note": "This is one small glass. Its step scatters from glass to glass by 0.6 to 1.2 V, depending on the layer, so only the mean of many is a prediction. A state's shares are as the DFT code divides it among the atoms, and another division would give other shares.", "zero_of_the_shifts": "The blank only adds HfO₂ to HfO₂, which should shift nothing, yet its vacuum step lies 0.26 ± 0.05 V from that of the stack with no layer, for an unknown cause. So the zero of these shifts is unsure by about that much, and those from the blank were mostly more negative than the measured ones.", "threshold_shift_of_all_cells_V": {"mean": -0.892, "standard_error": 0.084, "cells": 124, "mean_from_the_stack_with_no_layer": -0.617}, "r2SCAN": {"vacuum_step_hafnia_less_silica_eV": 1.09, "slab_gap_eV": 1.79, "highest_filled_state_shares": {"Si": 0.0, "O": 0.38, "Hf": 0.03, "Ag": 0.59, "Mo": 0.0}, "lowest_empty_state_shares": {"Si": 0.06, "O": 0.4, "Hf": 0.0, "Ag": 0.52, "Mo": 0.02}, "threshold_shift_V": -2.618, "largest_force_left_eV_per_angstrom": 0.112, "dopants": {"Ag": {"effective_coordination_number": 2.72, "oxygen_bond_angstrom": 2.278, "share_of_its_oxygens_on_Si": 0.33, "share_of_its_oxygens_on_Hf": 0.33}, "Mo": {"effective_coordination_number": 3.95, "oxygen_bond_angstrom": 1.77, "share_of_its_oxygens_on_Si": 0.0, "share_of_its_oxygens_on_Hf": 0.5}}, "Si_O_Si_bridges": 46, "oxygens_on_one_Si": 4, "O_O_bonds": 0}, "structure_from_the_learned_potentials": {"cell_angstrom": [10.5, 10.5, 29.0], "elements": "Si O O O O O O O O O Si O Si O O Si Si Si O O O O Si O O O O O Si O O Si O O O Si Si O O O O O O O O Si O Si O O Si Si Si O Si Si Si Si O O Si O O Si O O O Si O O Si O O O Hf Hf Hf O O Hf Hf O O O O Hf O O O Hf O O Hf O O O Hf O O Hf Hf Hf O Hf O O O O Hf O Hf O O O Hf Hf O O O O Hf O Hf O Hf O O O O Hf O O O O O O O Hf O O O O Hf Hf O O Ag Mo O Ag Ag Ag O O Ag Ag Mo O O O O", "tags": "10111111100010110000100100100100111111000100100010111111100011001100011121121111111122221112121212122121122122222111212221212212122211211121122211111111111111111", "positions_angstrom": [[7.266, 4.128, 11.276], [1.604, 3.578, 8.533], [9.183, 1.526, 9.526], [0.769, 2.631, 10.746], [8.724, 3.81, 10.624], [7.942, 9.82, 9.865], [7.271, 0.294, 12.382], [6.027, 4.082, 10.177], [4.701, 8.559, 10.406], [5.848, 6.997, 8.896], [1.526, 3.075, 7.0], [8.261, 9.441, 5.269], [7.918, 1.661, 12.973], [1.726, 1.472, 6.935], [9.489, 7.345, 11.899], [0.393, 8.204, 11.781], [8.939, 3.014, 5.915], [4.393, 4.19, 6.942], [9.164, 0.213, 7.392], [5.529, 4.785, 5.884], [5.493, 0.251, 10.666], [5.599, 0.946, 6.098], [9.341, 0.075, 5.774], [0.309, 9.436, 12.764], [7.541, 5.536, 7.453], [2.897, 3.779, 6.336], [8.052, 1.498, 14.54], [0.413, 10.182, 5.512], [8.28, 0.438, 8.712], [1.56, 7.151, 12.234], [4.138, 5.215, 8.175], [7.196, 8.347, 5.901], [1.557, 5.136, 10.642], [7.007, 8.299, 11.62], [2.774, 10.165, 9.943], [9.651, 2.454, 10.755], [1.927, 8.924, 9.208], [7.325, 5.672, 11.875], [1.435, 9.415, 7.752], [3.192, 10.084, 5.864], [8.231, 4.339, 5.212], [9.35, 1.833, 12.217], [5.116, 2.912, 7.638], [6.744, 0.899, 8.427], [8.292, 6.797, 9.708], [7.1, 5.345, 5.894], [7.702, 2.66, 6.939], [7.386, 6.855, 8.397], [2.956, 7.66, 8.89], [7.171, 6.848, 5.213], [1.826, 3.655, 10.086], [4.526, 4.578, 9.752], [4.376, 9.994, 9.724], [6.995, 2.961, 12.41], [4.386, 7.231, 9.568], [8.036, 7.066, 11.292], [6.903, 9.866, 11.131], [1.708, 10.411, 6.496], [7.702, 8.119, 7.431], [9.097, 1.572, 5.123], [2.213, 3.866, 13.809], [3.134, 5.012, 12.933], [4.488, 10.1, 8.093], [6.295, 1.896, 7.236], [0.71, 8.548, 10.193], [2.186, 4.137, 15.368], [5.653, 8.899, 5.919], [4.717, 10.113, 6.484], [10.487, 3.394, 6.426], [3.469, 3.415, 10.235], [1.738, 5.572, 12.198], [4.227, 5.957, 10.568], [4.675, 6.008, 23.876], [7.891, 6.14, 18.372], [2.046, 7.662, 19.744], [6.114, 9.512, 22.35], [1.577, 5.664, 16.525], [3.526, 6.23, 19.696], [1.522, 0.873, 18.351], [10.392, 9.969, 18.488], [3.047, 0.756, 19.685], [1.521, 4.274, 18.13], [10.036, 2.426, 16.636], [4.198, 2.441, 16.449], [2.234, 6.01, 23.825], [0.864, 2.511, 22.344], [9.926, 9.51, 23.876], [4.999, 0.761, 22.059], [9.375, 8.19, 18.598], [8.675, 1.058, 16.411], [3.635, 2.666, 19.835], [10.248, 7.761, 22.062], [6.639, 0.66, 19.224], [5.0, 7.76, 22.063], [4.191, 8.098, 14.056], [10.25, 4.261, 22.06], [7.616, 8.068, 17.454], [2.234, 2.511, 23.818], [3.55, 9.032, 19.673], [8.78, 4.259, 23.454], [6.117, 2.51, 22.355], [0.028, 2.738, 18.559], [9.926, 6.01, 23.876], [5.144, 7.727, 19.664], [6.259, 9.41, 20.205], [5.0, 4.259, 22.062], [2.275, 0.758, 21.863], [1.254, 7.228, 17.978], [0.865, 6.011, 22.35], [2.234, 9.514, 23.823], [3.528, 4.258, 23.451], [7.485, 2.513, 23.832], [7.528, 4.256, 21.869], [0.833, 5.992, 20.236], [7.196, 4.454, 19.617], [9.899, 6.136, 18.586], [7.527, 0.766, 21.869], [5.643, 4.342, 18.143], [7.526, 7.76, 21.868], [4.675, 9.51, 23.874], [3.528, 0.759, 23.448], [1.083, 2.736, 20.268], [6.114, 6.009, 22.352], [9.272, 1.067, 18.848], [3.529, 7.759, 23.452], [7.484, 9.514, 23.823], [0.969, 9.41, 20.154], [2.278, 4.262, 21.864], [2.884, 9.548, 16.159], [8.779, 7.76, 23.452], [9.928, 2.509, 23.873], [10.248, 0.76, 22.058], [3.53, 6.636, 16.532], [10.134, 5.629, 16.714], [4.675, 2.508, 23.877], [6.609, 2.551, 20.094], [5.706, 7.835, 17.849], [2.613, 4.289, 19.852], [7.485, 6.011, 23.825], [7.955, 7.799, 15.576], [6.141, 6.012, 20.303], [2.277, 7.76, 21.868], [0.864, 9.51, 22.348], [8.78, 0.76, 23.453], [7.505, 10.126, 17.612], [7.001, 2.092, 17.272], [1.441, 0.652, 13.13], [3.104, 7.987, 15.43], [6.118, 4.112, 15.26], [9.905, 8.495, 14.738], [4.411, 1.817, 12.183], [7.115, 5.946, 15.264], [4.794, 0.675, 18.735], [1.487, 7.229, 15.036], [2.173, 1.288, 16.043], [5.187, 6.314, 13.187], [5.681, 3.245, 16.738], [10.048, 10.105, 16.515], [0.836, 4.525, 13.094], [2.639, 2.374, 13.397], [9.207, 4.142, 19.188]]}, "structure_after_r2SCAN": {"cell_angstrom": [10.5, 10.5, 29.0], "elements": "Si O O O O O O O O O Si O Si O O Si Si Si O O O O Si O O O O O Si O O Si O O O Si Si O O O O O O O O Si O Si O O Si Si Si O Si Si Si Si O O Si O O Si O O O Si O O Si O O O Hf Hf Hf O O Hf Hf O O O O Hf O O O Hf O O Hf O O O Hf O O Hf Hf Hf O Hf O O O O Hf O Hf O O O Hf Hf O O O O Hf O Hf O Hf O O O O Hf O O O O O O O Hf O O O O Hf Hf O O Ag Mo O Ag Ag Ag O O Ag Ag Mo O O O O", "tags": "10111111100010110000100100100100111111000100100010111111100011001100011121121111111122221112121212122121122122222111212221212212122211211121122211111111111111111", "positions_angstrom": [[7.267, 4.206, 11.211], [1.604, 3.578, 8.533], [9.199, 1.554, 9.482], [0.757, 2.674, 10.748], [8.711, 3.844, 10.546], [7.956, 9.863, 9.892], [7.271, 0.358, 12.421], [6.034, 4.164, 10.109], [4.726, 8.593, 10.412], [5.848, 6.997, 8.896], [1.526, 3.075, 7.0], [8.261, 9.441, 5.269], [7.868, 1.784, 12.932], [1.726, 1.472, 6.935], [9.499, 7.457, 11.887], [0.394, 8.316, 11.736], [8.939, 3.014, 5.915], [4.393, 4.19, 6.942], [9.164, 0.213, 7.392], [5.529, 4.785, 5.884], [5.512, 0.292, 10.662], [5.599, 0.946, 6.098], [9.341, 0.075, 5.774], [0.362, 9.638, 12.589], [7.541, 5.536, 7.453], [2.897, 3.779, 6.336], [7.983, 1.849, 14.502], [0.413, 10.182, 5.512], [8.28, 0.438, 8.712], [1.57, 7.258, 12.153], [4.138, 5.215, 8.175], [7.196, 8.347, 5.901], [1.528, 5.185, 10.604], [7.02, 8.355, 11.627], [2.791, 10.193, 9.936], [9.634, 2.494, 10.718], [1.945, 8.95, 9.21], [7.371, 5.722, 11.834], [1.435, 9.415, 7.752], [3.192, 10.084, 5.864], [8.231, 4.339, 5.212], [9.307, 1.904, 12.18], [5.116, 2.912, 7.638], [6.744, 0.899, 8.427], [8.305, 6.848, 9.695], [7.1, 5.345, 5.894], [7.702, 2.66, 6.939], [7.386, 6.855, 8.397], [2.979, 7.692, 8.9], [7.171, 6.848, 5.213], [1.816, 3.695, 10.088], [4.511, 4.618, 9.761], [4.399, 10.026, 9.74], [6.93, 3.03, 12.307], [4.402, 7.265, 9.598], [8.05, 7.132, 11.288], [6.904, 9.925, 11.165], [1.708, 10.411, 6.496], [7.702, 8.119, 7.431], [9.097, 1.572, 5.123], [2.075, 4.201, 13.979], [3.076, 5.092, 12.905], [4.488, 10.1, 8.093], [6.295, 1.896, 7.236], [0.686, 8.587, 10.129], [2.1, 4.886, 15.397], [5.653, 8.899, 5.919], [4.717, 10.113, 6.484], [10.487, 3.394, 6.426], [3.457, 3.45, 10.261], [1.712, 5.674, 12.146], [4.209, 5.988, 10.571], [4.705, 6.953, 23.827], [7.98, 7.042, 18.367], [2.071, 8.592, 19.684], [6.144, 10.456, 22.3], [1.623, 6.549, 16.433], [3.536, 7.159, 19.657], [1.562, 1.78, 18.294], [10.396, 10.865, 18.492], [3.076, 1.696, 19.672], [1.471, 5.244, 18.086], [9.918, 3.339, 16.565], [4.307, 3.435, 16.336], [2.263, 6.955, 23.776], [0.893, 3.455, 22.295], [9.955, 10.454, 23.827], [5.029, 1.706, 22.009], [9.486, 9.048, 18.569], [8.706, 1.846, 16.381], [3.631, 3.62, 19.746], [10.278, 8.705, 22.012], [6.688, 1.584, 19.221], [5.03, 8.704, 22.013], [4.27, 8.224, 13.534], [10.279, 5.206, 22.011], [7.667, 8.935, 17.477], [2.263, 3.455, 23.768], [3.564, 9.962, 19.593], [8.809, 5.203, 23.404], [6.146, 3.454, 22.305], [0.056, 3.628, 18.462], [9.955, 6.954, 23.826], [5.162, 8.649, 19.634], [6.276, 10.335, 20.165], [5.029, 5.203, 22.012], [2.305, 1.702, 21.813], [1.384, 8.094, 17.874], [0.894, 6.955, 22.301], [2.263, 10.458, 23.773], [3.557, 5.202, 23.401], [7.514, 3.457, 23.783], [7.557, 5.2, 21.82], [0.858, 6.928, 20.176], [7.267, 5.388, 19.608], [9.99, 6.995, 18.502], [7.557, 1.71, 21.82], [5.82, 5.263, 18.01], [7.556, 8.704, 21.819], [4.704, 10.454, 23.824], [3.557, 1.703, 23.398], [1.087, 3.669, 20.198], [6.143, 6.953, 22.302], [9.31, 1.986, 18.823], [3.558, 8.703, 23.402], [7.514, 10.458, 23.773], [1.013, 10.355, 20.111], [2.307, 5.206, 21.814], [3.343, 10.274, 15.309], [8.808, 8.704, 23.403], [9.957, 3.453, 23.824], [10.278, 1.704, 22.009], [3.66, 7.401, 16.272], [10.172, 6.594, 16.574], [4.704, 3.452, 23.827], [6.641, 3.492, 20.037], [5.754, 8.705, 17.827], [2.598, 5.232, 19.808], [7.514, 6.956, 23.775], [8.038, 8.688, 15.612], [6.17, 6.936, 20.242], [2.306, 8.704, 21.818], [0.894, 10.455, 22.299], [8.809, 1.704, 23.403], [7.616, 10.986, 17.666], [7.025, 2.896, 17.223], [1.39, 0.846, 13.267], [3.307, 8.563, 14.957], [6.405, 4.898, 15.122], [10.007, 9.309, 14.748], [4.163, 2.051, 12.536], [7.582, 6.693, 15.272], [4.833, 1.613, 18.729], [1.595, 7.974, 14.815], [2.661, 1.733, 16.272], [5.197, 6.207, 13.682], [5.836, 4.136, 16.645], [10.151, 10.977, 16.502], [0.747, 4.742, 13.099], [2.443, 2.635, 13.867], [9.252, 5.028, 19.099]]}, "run_times": ["melt and quench of 2 cells with the learned potential PET-MAD, 64 runs (161 atoms): 1,907 to 6,423 s each on 4 vCPUs (AMD EPYC, Intel Xeon).", "r²SCAN relaxation, 124 runs (161 atoms): 119 to 1,151 s each on 16 vCPUs (AMD EPYC, Intel Xeon).", "HSE06 single point, 4 runs (161 atoms): 482 to 932 s each on 16 vCPUs (AMD EPYC, Intel Xeon)."]}